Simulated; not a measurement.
{"formula": "Y4RhAg", "space_group": "F-43m", "property": "relaxed structure and formation energy", "method": {"name": "r²SCAN", "program": "dft", "known_error": "On alloys and other crystals with few anions or none in our tests, it missed measured formation enthalpies by 0.05 eV per atom and volumes by 1.5% on average. Its competing phases and elements may have used any of our builds. Put on one zero, their energies agreed within 0.13 meV per atom in nine of ten, but about one magnetic run in fifty ended in another state."}, "notes": ["A learned potential took the relaxation's first steps, and DFT finished it. No distortion of lower symmetry was looked for, except any that an order of spins or orbitals brings, so the crystal may be unstable against one.", "The hull is built from a list of measured and predicted phases of these elements, in the same method. Most of those were relaxed by a learned potential and then loosely by DFT, which in a few left the potential's cell as it was.", "In our tests the cohesive energies of 22 transition metals missed by 0.4 eV per atom on average, and a compound carries its elements' errors in proportion.", "The states at the Fermi level are averaged over about 0.1 eV.", "A label such as Y1 counts that element's sites, in the structure's order.", "The formation energy is relative to hcp Y (ferromagnetic in r²SCAN, unlike the real metal; the moments lower that metal by about 40 meV per Y atom), fcc Rh and fcc Ag.", "Our list of phases has no other structure of this formula, so none was compared."], "values": {"formation_energy_eV_per_atom": -0.452, "energy_above_hull_meV_per_atom": 3, "cohesive_energy_eV_per_atom": 4.58, "band_gap_eV": 0.0, "states_at_fermi_level_per_eV_per_atom": 0.85, "unenhanced_sommerfeld_coefficient_mJ_per_K2_per_mol_of_atoms": 2.01, "density_g_per_cm3": 6.12, "volume_Å3_per_atom": 25.61, "magnetic_order": "none", "dimensions_of_bonding": 3, "is_polar": false, "nearest_neighbours_Å": {"Y–Rh": 2.8, "Ag–Ag": 3.09, "Y–Ag": 3.24}, "neighbours": {"Y1": "3 Rh at 2.83 Å, 3 Ag at 3.34 Å and 6 Y (3 at 3.46 and 3 at 3.58 Å)", "Y2": "2 Ag at 3.24 Å, 2 Rh at 3.46 Å and 10 Y (2 at 3.46, 4 at 3.55 and 4 at 3.58 Å)", "Y3": "2 Rh at 2.80 Å (155° apart), 2 Ag at 3.48 Å and 10 Y (6 at 3.58 and 4 at 3.59 Å)", "Rh": "9 Y (3 at 2.80, 3 at 2.83 and 3 at 3.46 Å)", "Ag": "3 Ag at 3.09 Å and 9 Y (3 at 3.24, 3 at 3.34 and 3 at 3.48 Å) [icosahedron]"}, "lowest_mixture_of_other_formulas": [{"formula": "Y3Rh", "space_group": "Pnma", "share_of_atoms": 0.667, "formation_energy_eV_per_atom": -0.52, "structure_is_from": "the Materials Project"}, {"formula": "YAg", "space_group": "Pm-3m", "share_of_atoms": 0.333, "formation_energy_eV_per_atom": -0.323, "structure_is_from": "the Materials Project"}], "energy_above_that_mixture_meV_per_atom": 3}, "structure": {"cell": {"a": 13.496}, "sites": [["Y", "16e", 0.1023, 0.1023, 0.1023], ["Y", "24f", 0.3141, 0, 0], ["Y", "24g", 0.5617, 0.25, 0.25], ["Rh", "16e", 0.893, 0.893, 0.893], ["Ag", "16e", 0.3308, 0.3308, 0.3308]], "relaxed_in": "r²SCAN", "before_relaxation": {"source": "a calculated one from the Alexandria database", "space_group": "F-43m", "cell": {"a": 13.527}, "sites": [["Y", "16e", 0.1032, 0.1032, 0.1032], ["Y", "24f", 0.3143, 0, 0], ["Y", "24g", 0.5616, 0.25, 0.25], ["Rh", "16e", 0.8934, 0.8934, 0.8934], ["Ag", "16e", 0.3318, 0.3318, 0.3318]]}}, "notes_on_the_results": {"notes": ["The relaxed crystal is itself among the listed phases, one from Alexandria.", "No lower state came from starting with parallel or opposed spins."]}, "run_times": {"relaxation_and_ground_state": ["The learned potential PET-MAD, first guess at the structure, which DFT may not use (24 atoms): 11 s on 4 vCPUs (AMD EPYC).", "r²SCAN single point (24 atoms, 16 k-points, spin-polarised): 4 s on one H100 GPU.", "r²SCAN single point, 5 runs: from 16 s (24 atoms, 6×6×6 k-mesh) to 71 s (48 atoms, 32 k-points, spin-polarised, light settings) on 16 vCPUs (AMD EPYC), summing to 2.4 min.", "r²SCAN single point, 7 runs (24 atoms, 4×4×4 k-mesh, light settings): from 13 s to 5.0 min (spin-polarised) on 4 vCPUs, summing to 12 min.", "r²SCAN relaxation (24 atoms, 4×4×4 k-mesh, 5 steps): 63 s on 4 vCPUs (Intel Xeon 6975P-C).", "r²SCAN single point with band energies (24 atoms, 4×4×4 k-mesh, bands at 32 k-points): 29 s on 16 vCPUs (AMD EPYC).", "Together these used 98 vCPU-minutes and 4 s of an H100."]}}